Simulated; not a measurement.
{"formula": "RbNaAgH3", "space_group": "P2_1/m", "property": "relaxed structure and formation energy", "method": {"name": "r²SCAN", "program": "dft", "known_error": "On compounds other than oxides and halides in our tests, it missed measured formation enthalpies by 0.06 eV per atom and volumes by 1.6% on average. Its competing phases and elements may have used any of our builds. Put on one zero, their energies agreed within 0.13 meV per atom in nine of ten, but about one magnetic run in fifty ended in another state."}, "notes": ["DFT took every step of the relaxation. No distortion of lower symmetry was looked for, except any that an order of spins or orbitals brings, so the crystal may be unstable against one.", "The hull is built from a list of measured and predicted phases of these elements, in the same method. Most of those were relaxed by a learned potential and then loosely by DFT, which in a few left the potential's cell as it was.", "In our tests the cohesive energies of 22 transition metals missed by 0.4 eV per atom on average, and a compound carries its elements' errors in proportion.", "The formation energy leaves out zero-point energy, which matters with so much hydrogen.", "A label such as H1 counts that element's sites, in the structure's order.", "The formation energy is relative to bcc Rb, bcc Na, fcc Ag and H₂ molecules.", "Our list of phases has no other structure of this formula, so none was compared.", "The gap in r²SCAN is typically 20 to 30% too narrow, by our tests."], "caution": "Some of these results are doubtful; see the notes after them.", "structure": {"cell": {"a": 8.215, "b": 3.645, "c": 8.093, "beta": 106.89}, "sites": [["Rb", "2e", 0.22, 0.25, 0.2286], ["Na", "2e", 0.6405, 0.25, 0.1461], ["Ag", "2e", 0.0724, 0.25, 0.6302], ["H", "2e", 0.1316, 0.25, 0.8556], ["H", "2e", 0.5434, 0.25, 0.8445], ["H", "2e", 0.8539, 0.25, 0.4592]], "relaxed_in": "r²SCAN", "before_relaxation": {"source": "a calculated one from the Alexandria database", "space_group": "P2_1/m", "cell": {"a": 8.143, "b": 3.638, "c": 8.157, "beta": 106.17}, "sites": [["Rb", "2e", 0.2172, 0.25, 0.2243], ["Na", "2e", 0.6386, 0.25, 0.1438], ["Ag", "2e", 0.0799, 0.25, 0.6292], ["H", "2e", 0.1287, 0.25, 0.8544], ["H", "2e", 0.5467, 0.25, 0.8474], ["H", "2e", 0.8528, 0.25, 0.4594]]}}, "values": {"formation_energy_eV_per_atom": -0.118, "energy_above_hull_meV_per_atom": 63, "cohesive_energy_eV_per_atom": 2.07, "band_gap_eV": 2.82, "gap_is_direct": false, "least_direct_gap_eV": 3.08, "density_g_per_cm3": 3.14, "volume_Å3_per_atom": 19.32, "magnetic_order": "none", "dimensions_of_bonding": 3, "is_polar": false, "nearest_neighbours_Å": {"Ag–H": 1.75, "Na–H": 2.34, "Rb–H": 2.85}, "neighbours": {"Rb": "7 H (2 at 2.85, 1 at 2.89 and 4 at 3.31 Å)", "Na": "6 H at 2.34 to 2.63 Å [NaH₆ octahedron, uneven bonds, angles 74 to 103°]", "Ag": "4 H (1 at 1.75, 1 at 1.92 and 2 at 2.11 Å) and 2 Ag at 2.78 Å (Ag–Ag–Ag 82°) [AgH₄, with angles of 93, 110, 119 and 132°]", "H1": "1 Ag at 1.75 Å, 2 Na at 2.62 Å and 3 Rb (1 at 2.89 and 2 at 3.31 Å)", "H2": "3 Na (1 at 2.34 and 2 at 2.38 Å) and 2 Rb at 2.85 Å", "H3": "3 Ag (1 at 1.92 and 2 at 2.11 Å), 1 Na at 2.63 Å and 2 Rb at 3.31 Å"}, "shortest_distances_of_other_pairs_Å": {"Na–Ag": 3.11, "Na–Na": 3.33, "Rb–Ag": 3.46, "Rb–Rb": 3.65, "Rb–Na": 3.7}, "lowest_mixture_of_other_formulas": [{"formula": "NaH", "space_group": "Fm-3m", "share_of_atoms": 0.333, "formation_energy_eV_per_atom": -0.288, "structure_is_from": "the Materials Project"}, {"formula": "RbH", "space_group": "Fm-3m", "share_of_atoms": 0.333, "formation_energy_eV_per_atom": -0.257, "structure_is_from": "the Materials Project"}, {"formula": "Ag", "share_of_atoms": 0.167}, {"formula": "H2", "share_of_atoms": 0.167}], "energy_above_that_mixture_meV_per_atom": 63, "lower_form_from_a_second_start": {"space_group": "P2_1/m", "cell": {"a": 9.468, "b": 3.793, "c": 6.992, "beta": 114.47}, "sites": [["Rb", "2e", 0.2837, 0.25, 0.3028], ["Na", "2e", 0.6464, 0.25, 0.1573], ["Ag", "2e", 0.0407, 0.25, 0.6737], ["H", "2e", 0.2155, 0.25, 0.8827], ["H", "2e", 0.5008, 0.25, 0.7781], ["H", "2e", 0.8496, 0.25, 0.5065]]}}, "notes_on_the_results": {"notes": ["Through its 6 H, Na shares edges with 4 Na and 2 Ag, and a corner with 1 Ag. Through its 4 H, Ag shares edges with 2 Na and 2 Ag, and corners with 1 Na and 2 Ag (Ag–H–Ag 119°). That count leaves out Rb.", "Started from a learned potential's guess instead, DFT relaxes the crystal into another form, with space group P2_1/m and 19.04 Å³ per atom, which is 8 meV per atom lower, and which the energy above the hull doesn't count.", "Neighbours in that form: Rb has 6 H at 2.73 to 3.10 Å. Na has 6 H at 2.38 to 2.50 Å [NaH₆ octahedron, angles 78 to 105°]. Ag has 2 H at 1.69 and 1.70 Å (167° apart) and 2 Ag at 2.92 Å (Ag–Ag–Ag 81°). H1 has 1 Ag at 1.69 Å, 2 Na at 2.38 Å and 1 Rb at 2.73 Å. H2 has 3 Na (1 at 2.43 and 2 at 2.50 Å) and 3 Rb (2 at 3.01 and 1 at 3.10 Å). H3 has 1 Ag at 1.70 Å, 1 Na at 2.40 Å and 2 Rb at 2.89 Å. The shortest Na–Ag distance is 3.30 Å, Na–Na 3.33 Å, Rb–Ag 3.67 Å, Rb–Rb 3.79 Å and Rb–Na 3.96 Å.", "The other values and the later notes are of the crystal, and not of that form.", "No moments survive from a start with parallel spins.", "The band gap is indirect, from a point near k = (0.06, 0.27, 0) to a point near k = (0.2, 0.38, −0.53). The least direct gap lies at a point near k = (0.02, 0.34, −0.49). Here k is in the reciprocal axes of the conventional cell."]}, "run_times": {"relaxation_and_ground_state": ["The learned potential PET-MAD, first guess at the structure, which DFT may not use (12 atoms): 11 s on 4 vCPUs (AMD EPYC).", "r²SCAN single point, 3 runs (12 atoms): from 10 s (36 k-points, spin-polarised) to 20 s (168 k-points) on 4 vCPUs (Intel Xeon), summing to 40 s.", "r²SCAN relaxation, 3 runs (12 atoms): from 13 s (24 k-points, 4 steps) to 24 s (36 k-points, 8 steps) on 4 vCPUs (Intel Xeon), summing to 59 s.", "r²SCAN relaxation (12 atoms, 168 k-points, 2 steps): 7 s on 16 vCPUs (Intel Xeon).", "r²SCAN single point with band energies (12 atoms, 40 k-points, bands at 110 k-points): 10 s on 16 vCPUs (Intel Xeon).", "r²SCAN single point with band energies, 2 runs (12 atoms, 40 k-points): 13 s (bands at 53 k-points) and 16 s (bands at 30 k-points) on 4 vCPUs (Intel Xeon).", "Together these used 14 vCPU-minutes."]}}